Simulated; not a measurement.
{"property": "formation energy and charge levels of a defect in a 2D semiconductor or insulator", "host": "monolayer h-BN (honeycomb)", "formula": "BN", "defect": "Na on a site of B beside an adatom of H", "symbol": "Na_B–H_ad", "series": ["Atoms on a site of B, beside an adatom of H, in monolayer h-BN, with what is put in changing", "Monolayers with Na on the site of a cation beside H as an adatom, with the host changing"], "method": "Plane-wave PAW DFT in our DFT code, on a free-standing monolayer that repeats only in its plane, with no symmetry and no vibrations. r²SCAN+rVV10 made 84 rough relaxations in a cell of 50 sites at one k-point, from different sites, remade bonds, random moves and net spins, and from the lowest neutral shapes among 120 relaxations in a learned potential. The search had no starts from the learned potential PET-MAD. In 3,051 other cases its starts gave a neutral form over 0.1 eV (4% of a typical gap) below the other first starts' in 1.0%, and such a form of another defect in 2.4%. That test covered only neutral states. r²SCAN+rVV10 relaxed the lowest few at each charge in the main cell of 162 sites at Γ, and HSE06, which has no dispersion here, relaxed the lowest few of those, and each charge's shape at the next. r²SCAN+rVV10 also tried HSE06's lowest. rev-vdW-DF2 relaxed only r²SCAN+rVV10's lowest, or failing that HSE06's. Each of these three functionals has its own lattice, which is held. Forces were brought under 0.025 eV/Å. The charges from −2 to +2 were tried. The screened hybrid is a single point on HSE06's structure. It is r²SCAN with a share of exact exchange that follows the sheet's calculated screening, from 18% at short range to 100% at long range. Spin–orbit coupling is only in the values that name it, which are single points with any moment along the normal. Each listed charge's lowest state in the main cell was tested by our DFT code's search for lower electronic states. A charged cell is corrected to a lone defect by our own form of the dielectric-slab correction (after Komsa and others, Phys. Rev. X 4, 031044), with r²SCAN+rVV10's static polarisabilities and the far atoms' potentials. The large cell has 288 sites.", "lab_check_and_known_error": "This kind missed its lab check for levels, sites and ionisation energies, and passed it for the type of doping. The levels were measured by tunnelling in Mo and W dichalcogenides on substrates, while these sheets are free, and are themselves uncertain by 0.1 to 0.35 eV. With spin–orbit shifts added, HSE06's one-electron levels missed 21 measured depths by 0.30 eV on average (14% of the gap, against a mark of 10%), mostly by being shallower, and ordered 87% of clearly different pairs rightly. Its charge transition levels missed 12 by 0.29 eV (15%), the screened hybrid's by 0.27 (14%), and both ordered only 55% rightly. HSE06 had the measured type of doping in 24 of 26 cases, and the site, shape or spin in 10 of 14, some of them measured on thicker crystals, and two hosts' ionisation energies missed by 3% on average. Before doubtful measurements were set aside those were 25 of 29, 10 of 15 and, for three hosts, 6%. No formation energy was checked against a measurement. In r²SCAN+rVV10, and mostly in Mo and W dichalcogenides, a cell about twice as large moved formation energies and levels by 0.02 eV on average (under 1% of the mean energy or gap), though a shallow carrier's can move by 0.2. In that functional VASP repeated 49 formation energies to 0.02 eV on average (0.7% of their mean size), and 99 levels to under 0.01 eV (0.3% of the gap). In 59 cases from across this kind, a search with three times the starts found an HSE06 state that was over 0.1 eV lower (4% of a typical gap) at 10 of 195 charges, by up to 0.85 eV, though at none in a Mo or W dichalcogenide.", "definitions": "A defect counts as named while its guests stay near their sites and no other atom leaves its own by most of a bond. Other defects of the same atoms, such as swaps, weren't searched in full. Charge transition levels are thermodynamic, between the lowest shapes and spins found at each charge, and include the weakly screened energy of charging a sheet in vacuum. Of the band gaps, only the screened hybrid's and G₀W₀'s have that energy too, so a level just beyond another method's edge (a negative depth) can be inside a free sheet's gap. The screened hybrid's depths can be a few tenths of an eV too large, as its gap is mostly wider than G₀W₀'s and lacks spin–orbit coupling. A substrate or a dielectric would narrow the gap, and make donors and acceptors shallower. A carrier spreads over the cell if its mean weight on the outer half of the atoms is over 60% of that on all. A charge that is only such a carrier isn't counted, and a method that doesn't hold a charge has no value for its levels. A defect that is positive at mid-gap acts as a donor, and one that is negative as an acceptor, while a neutral one may still be a deep trap. There two charges are given where a level lies within 0.1 eV, and a neutral defect's spread carrier counts as given up. The screening length is 2π times the in-plane polarisability. One-electron levels are Kohn–Sham eigenvalues above that method's valence band, aligned by the far atoms with no charge correction. They're among the ten bands on either side of the last filled one, less those that spread over the cell. Without spin or spin–orbit coupling each holds two electrons. HSE06's solid reservoirs have r²SCAN+rVV10's cells, which are scaled to its own minimum unless they hold layers, chains or molecules. In a limit that is rich in one of the host's elements, the monolayer sets the other's, and no further compound is considered. A method in which the monolayer is unstable against its elements has no such limits. Heights count from the bent sheet, and nearest atoms are in Å from the defect's middle, with z along the normal. Moments are Hirshfeld's. A small v is a vacancy.", "notes": ["The bottom of this sheet's conduction band is a weakly bound state near the vacuum level, so depths from it are less sure.", "Na_B–H_ad(-1) bends or strains the whole cell, so its energy depends on the cell's size.", "At the charge +2, HSE06 didn't hold a further hole at the defect.", "In HSE06 the level to the charge -2 lies well inside the conduction band, and isn't listed.", "In HSE06 the charge +1 is stable over less than 0.15 eV, which is within the method's error."], "host_values": {"lattice_constants_Å": {"HSE06": [2.495], "r²SCAN+rVV10": [2.499], "rev-vdW-DF2": [2.509]}, "bonds_in_HSE06_Å": {"B–N": [1.44]}, "band_gap_eV": {"HSE06": 5.67, "screened hybrid": 7.72, "r²SCAN+rVV10": 5.21, "rev-vdW-DF2": 4.36, "r²SCAN+rVV10 with spin–orbit coupling": 5.21, "G₀W₀ from r²SCAN, on HSE06's structure": 7.34}, "valence_band_from_the_vacuum_eV": {"HSE06": -6.57, "screened hybrid": -7.85, "r²SCAN+rVV10": -6.04, "rev-vdW-DF2": -5.97, "r²SCAN+rVV10 with spin–orbit coupling": -6.04}, "static_screening_length_in_r²SCAN+rVV10_Å": 8.6, "formation_energy_eV_per_formula_unit": {"HSE06": -2.67, "r²SCAN+rVV10": -2.69, "rev-vdW-DF2": -2.55}}, "formation_energy_when_neutral_eV": {"from bcc Na, H₂ gas and α-B": {"HSE06": 5.18, "r²SCAN+rVV10": 4.72, "rev-vdW-DF2": 4.64, "r²SCAN+rVV10 in the large cell": 4.71}, "on the two limits": "They are lower bounds, since a guest's own compounds with the host's elements may form first, which can raise them by several eV.", "B-rich, with Na from bcc Na and H from H₂ gas": {"HSE06": 5.18, "r²SCAN+rVV10": 4.72, "rev-vdW-DF2": 4.64}, "N-rich, with Na from bcc Na and H from H₂ gas": {"HSE06": 2.51, "r²SCAN+rVV10": 2.03, "rev-vdW-DF2": 2.09}}, "energy_to_part_it_into_its_two_neutral_defects_eV": {"HSE06": 4.69, "r²SCAN+rVV10": 4.57, "rev-vdW-DF2": 4.67}, "charge_with_the_Fermi_level_at_mid_gap": {"HSE06": "0 or -1", "screened hybrid": "0", "r²SCAN+rVV10": "0 or -1", "rev-vdW-DF2": "0"}, "charges_stable_within_the_gap": {"HSE06": [1, 0, -1], "screened hybrid": [1, 0, -1]}, "charge_transition_levels": [{"transition": "(+1/0)", "from_the_vacuum_eV": {"HSE06": -6.45, "screened hybrid": -6.42, "r²SCAN+rVV10": -6.39, "rev-vdW-DF2": -6.49, "r²SCAN+rVV10 with spin–orbit coupling": -6.39, "r²SCAN+rVV10 in the large cell": -6.38}, "above_the_valence_band_eV": {"HSE06": 0.12, "screened hybrid": 1.43, "r²SCAN+rVV10": -0.35, "rev-vdW-DF2": -0.52, "r²SCAN+rVV10 with spin–orbit coupling": -0.35, "r²SCAN+rVV10 in the large cell": -0.34}, "below_the_conduction_band_eV": {"HSE06": 5.55, "screened hybrid": 6.29, "r²SCAN+rVV10": 5.56, "rev-vdW-DF2": 4.88, "r²SCAN+rVV10 with spin–orbit coupling": 5.56, "r²SCAN+rVV10 in the large cell": 5.54}}, {"transition": "(0/-1)", "from_the_vacuum_eV": {"HSE06": -3.65, "screened hybrid": -3.69, "r²SCAN+rVV10": -3.49, "rev-vdW-DF2": -3.67, "r²SCAN+rVV10 with spin–orbit coupling": -3.49, "r²SCAN+rVV10 in the large cell": -3.48}, "above_the_valence_band_eV": {"HSE06": 2.92, "screened hybrid": 4.15, "r²SCAN+rVV10": 2.56, "rev-vdW-DF2": 2.3, "r²SCAN+rVV10 with spin–orbit coupling": 2.55, "r²SCAN+rVV10 in the large cell": 2.56}, "below_the_conduction_band_eV": {"HSE06": 2.75, "screened hybrid": 3.57, "r²SCAN+rVV10": 2.65, "rev-vdW-DF2": 2.06, "r²SCAN+rVV10 with spin–orbit coupling": 2.65, "r²SCAN+rVV10 in the large cell": 2.64}}], "agreement_of_the_methods": "HSE06, r²SCAN+rVV10 and rev-vdW-DF2 agree on the sign of the formation energy from the elements, and span 0.54 eV, or 10% of the largest. HSE06, screened hybrid, r²SCAN+rVV10 and rev-vdW-DF2 agree on its charge at mid-gap, though a level lies close to there. From the vacuum, the 4 functionals' (+1/0) levels span 0.10 eV, or 2% of HSE06's gap. From the vacuum, the 4 functionals' (0/-1) levels span 0.20 eV, or 4% of HSE06's gap.", "states": [{"charge": 1, "method": "HSE06", "net_spin_μB": 2, "structure": "One Na lies 2.03 Å along the normal and 0.22 Å sideways from a site of B, with 3 N at 2.37 (×2) and 2.62 Å. One H lies 0.48 Å along the normal and 0.53 Å sideways from a site of B, with 1 N at 1.01 Å. The sheet bends by 0.5 Å across the cell. The Na and the H are 2.57 Å apart.", "largest_moments_μB": ["N 0.68", "N 0.68", "N 0.07"], "Bader_charges_e": ["Na +0.91", "H +0.40"], "one_electron_levels_in_the_gap_eV": {"HSE06": ["4.53: up, empty, 67% on Na, 18% on N, 14% on B", "5.66: up, empty, 72% on B, 25% on N", "0.97: down, empty, 80% on N, 13% on B, 6% on H", "1.80: down, empty, 80% on N, 16% on B", "4.54: down, empty, 68% on Na, 17% on N, 14% on B", "5.64: down, empty, 74% on B, 24% on N"], "r²SCAN+rVV10 with spin–orbit coupling": ["0.15: empty", "0.90: empty", "4.32 (×2): empty", "4.92: empty", "4.96: empty", "5.05: empty", "5.10 (×3): empty", "5.18 (×2): empty"]}, "charge_correction_eV": 0.99, "nearest_atoms": ["Na 0.03 0.02 2.42", "H -0.24 -0.14 -0.13", "N -1.08 -0.63 0.14", "N 0.19 1.76 0.82", "N 1.62 -0.72 0.82", "B -2.30 0.13 0.14", "B -1.04 -2.06 0.15", "B 1.48 2.32 0.48", "B -1.07 2.33 0.38", "B 1.48 -2.09 0.38", "B 2.75 0.12 0.48", "N -2.28 1.57 0.20", "N 0.22 -2.76 0.20", "N 2.70 1.56 0.39"]}, {"charge": 0, "method": "HSE06", "net_spin_μB": 1, "structure": "One Na lies 1.91 Å along the normal and 0.25 Å sideways from a site of B, with 3 N at 2.30 (×2) and 2.57 Å and 1 H at 2.34 Å. One H lies 0.37 Å along the normal and 0.54 Å sideways from a site of B, with 1 N at 1.01 Å and 1 Na at 2.34 Å. The sheet bends by 0.4 Å across the cell. The Na and the H are 2.34 Å apart.", "largest_moments_μB": ["N 0.39", "N 0.38"], "Bader_charges_e": ["Na +0.90", "H +0.46"], "one_electron_levels_in_the_gap_eV": {"HSE06": ["4.88: up, empty, 68% on Na, 17% on N, 14% on B", "0.52: down, filled, 81% on N, 13% on B, 6% on H", "2.47: down, empty, 80% on N, 15% on B", "4.87: down, empty, 69% on Na, 16% on N, 14% on B"], "r²SCAN+rVV10 with spin–orbit coupling": ["0.09: filled", "0.41: filled", "1.62: empty", "4.59 (×2): empty"]}, "nearest_atoms": ["Na 0.01 0.00 2.08", "H -0.24 -0.14 -0.24", "N -1.12 -0.64 -0.14", "N 1.56 -0.61 0.50", "N 0.25 1.66 0.51", "B -1.05 -2.05 -0.07", "B -2.30 0.12 -0.07", "B 1.47 -2.00 0.20", "B -1.00 2.28 0.21", "B 2.74 0.14 0.35", "B 1.49 2.31 0.36", "N 0.22 -2.74 0.05", "N -2.26 1.56 0.06", "N 2.75 1.59 0.34"]}, {"charge": -1, "method": "HSE06", "net_spin_μB": 0, "structure": "One Na lies 1.87 Å along the normal and 0.06 Å sideways from a site of B, with 1 H at 2.15 Å and 3 N at 2.21 (×2) and 2.56 Å. One H lies 0.18 Å along the normal and 0.49 Å sideways from a site of B, with 1 N at 1.03 Å and 1 Na at 2.15 Å. The sheet bends by 0.8 Å across the cell. The Na and the H are 2.15 Å apart.", "Bader_charges_e": ["Na +0.88", "H +0.49"], "one_electron_levels_in_the_gap_eV": {"HSE06": ["0.10: filled, 84% on N, 16% on B", "0.32: filled, 83% on N, 13% on B", "0.62: filled, 79% on N, 15% on B", "0.80: filled, 78% on N, 19% on B", "1.42: filled, 79% on N, 15% on B, 5% on H", "2.02: filled, 79% on N, 16% on B", "5.22: empty, 56% on Na, 23% on N, 21% on B"], "r²SCAN+rVV10 with spin–orbit coupling": ["0.12 (×2): filled", "0.35 (×2): filled", "0.73 (×2): filled", "0.82 (×2): filled", "1.48 (×2): filled", "2.17 (×2): filled", "4.83 (×2): empty"]}, "charge_correction_eV": 0.81, "nearest_atoms": ["Na 0.18 0.11 2.50", "H -0.18 -0.11 0.39", "N -1.07 -0.63 0.39", "N 0.20 1.74 1.01", "N 1.61 -0.71 1.03", "B -2.26 0.14 0.36", "B -1.00 -2.04 0.37", "B -0.98 2.34 0.59", "B 1.44 2.31 0.73", "B 1.55 -2.03 0.61", "B 2.73 0.08 0.74", "N -2.25 1.59 0.43", "N 0.26 -2.76 0.45", "N 2.73 1.57 0.72"]}], "lowest_neutral_shapes_of_the_search": [{"method": "r²SCAN+rVV10, roughly, in the small cell", "above_the_lowest_eV": 0.0, "net_spin_μB": 1, "structure": "One Na lies 1.86 Å along the normal and 0.32 Å sideways from a site of B, with 3 N at 2.29 (×2) and 2.53 Å and 1 H at 2.34 Å. One H lies 0.44 Å along the normal and 0.54 Å sideways from a site of B, with 1 N at 1.01 Å and 1 Na at 2.34 Å. The sheet bends by 0.3 Å across the cell. The Na and the H are 2.34 Å apart."}, {"method": "r²SCAN+rVV10, roughly, in the small cell", "above_the_lowest_eV": 1.42, "net_spin_μB": 1, "structure": "One Na lies 1.79 Å along the normal and 0.41 Å sideways from a site of B, with 3 N at 2.27 (×2) and 2.29 Å and 2 B at 2.97 Å. One H lies 1.55 Å from the sheet's middle plane, leaning from its nearest atom, with 1 N at 1.03 Å. The sheet bends by 0.6 Å across the cell. The Na and the H are 2.77 Å apart."}], "run_times": ["r²SCAN+rVV10 single point in our DFT code (50 atoms): 9 s on 4 vCPUs (AMD EPYC).", "r²SCAN+rVV10 rough relaxations of the search, up to eight in turn, in our DFT code, 18 runs (51 atoms): 29 to 4,104 s each on 4 vCPUs (AMD EPYC 9755).", "relaxations with a learned potential, and not DFT (51 atoms): 3 s on one shared H100.", "r²SCAN+rVV10 single point in our DFT code, 5 runs (162 to 163 atoms): 28 to 150 s each on 16 vCPUs (AMD EPYC, AMD EPYC 9755).", "r²SCAN+rVV10 relaxation in our DFT code, 9 runs (163 atoms): 161 to 1,457 s each on 16 vCPUs (AMD EPYC 9755, Intel Xeon 6975P-C).", "HSE06 single point in our DFT code (162 atoms): 16 s on one H200.", "HSE06 relaxation in our DFT code, 11 runs (163 atoms): 15 to 53 s each on one H100.", "HSE06 search for a lower electronic state in our DFT code, 4 runs (163 atoms): 31 to 49 s each on one H100.", "r²SCAN+rVV10 search for a lower electronic state in our DFT code, 3 runs (163 atoms): 189 to 277 s each on 16 vCPUs (AMD EPYC 9755).", "screened hybrid single point in our DFT code (162 atoms): 33 s on one H200.", "screened hybrid single point with a search for a lower electronic state in our DFT code, 4 runs (163 atoms): 45 to 181 s each on one H100.", "rev-vdW-DF2 single point in our DFT code (162 atoms): 27 s on 16 vCPUs (AMD EPYC).", "rev-vdW-DF2 relaxation with a search for a lower electronic state in our DFT code, 4 runs (163 atoms): 215 to 1,291 s each on 16 vCPUs (AMD EPYC 9755, Intel Xeon 6975P-C).", "r²SCAN+rVV10 spin–orbit single point in our DFT code (162 atoms): 14 s on one H200.", "r²SCAN+rVV10 spin–orbit single point with a search for a lower electronic state in our DFT code, 3 runs (163 atoms): 14 to 24 s each on one H100.", "r²SCAN+rVV10 single point in our DFT code (288 atoms): 11 s on one H200.", "r²SCAN+rVV10 relaxation in our DFT code, 3 runs (289 atoms): 17 to 22 s each on one H100."]}